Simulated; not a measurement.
{"formula": "Zr2CO", "space_group": "R-3m", "property": "surface energy and work function", "of": {"face": "(0 0 0 1)", "terminations": ["Zr, with C at 1.25 Å beneath it as cut", "O, with Zr at 1.47 Å beneath it as cut"]}, "method": {"name": "r²SCAN on a slab", "program": "dft", "known_error": "In our r²SCAN tests, work functions were 0.2 eV too low on average and up to 0.7 (37 faces of 16 crystals), and five elements' mean surface energies within 21% of measurement; compounds' are untested."}, "notes": ["The surface stress is rough: in our test on one face of a metal, it went from 0.8 to 1.9 N/m with the mesh and the thickness.", "The cut breaks 32.2 Zr–O (2.40 Å) bonds per nm², for the two new faces together.", "The slab's two sides differ, so its energy and stress are their means, and any pair of numbers is in the order of the terminations.", "The slab is bare and stoichiometric. A learned potential (PET-OMat) chose its cut and starting positions, from which r²SCAN relaxed it, with its middle held. A reconstruction may have been missed, and no other thickness was tried."], "caution": "The crystal's structure or ground state is in some doubt; see the notes after the results.", "structure": {"cell": {"a": 3.281, "c": 16.289}, "sites": [["Zr", "6c", 0, 0, 0.2568], ["C", "3a", 0, 0, 0], ["O", "3b", 0, 0, 0.5]], "relaxed_in": "r²SCAN", "starting_structure": "a guess, made by putting other elements into another crystal's structure, and relaxing or resizing it with learned potentials", "slab": {"atoms": 12, "thickness_A": 16.3, "surface_cell": {"a": 3.28, "b": 3.28, "gamma": 120.0}}}, "values": {"mean_surface_energy_J_per_m2": 1.57, "work_function_eV": [4.42, 5.01], "mean_tensile_surface_stress_averaged_over_directions_N_per_m": -0.1, "outer_atoms_move_out_from_slab_middle_A": [{"Zr": 0.01}, {"O": -0.4}]}, "ground_state": {"method": "r²SCAN", "program": "dft", "energy_above_hull_meV_per_atom": 27, "magnetic_order": "none"}, "notes_on_the_results": {"notes": ["Another cut of this face gives 1.39 J/m².", "The remaining notes are on the crystal's structure and ground state.", "Learned potentials relaxed some other structures of this formula and put them higher, and DFT didn't calculate them, so one may still be lower."]}, "run_times": {"this_property": ["The learned potential PET-OMat, first guess at the structure, which DFT may not use (4 atoms): 10 s on 4 vCPUs (AMD EPYC).", "The learned potential PET-OMat, screening and relaxations of candidate slabs, 3 runs (at most 112 atoms): from 28 s (1 face) to 1.8 min (13 faces) on 16 vCPUs (AMD EPYC), summing to 3.0 min.", "r²SCAN relaxation in a fixed cell, 5 runs (cell with vacuum): from 9 s (12 atoms, 121 k-points, 5 steps) to 68 s (24 atoms, 121 k-points, 9 steps) on 16 vCPUs, summing to 3.1 min.", "r²SCAN single point, 4 runs: from 21 s (12 atoms, 289 k-points, cell with vacuum) to 48 s (4 atoms, 4,284 k-points) on 4 vCPUs (AMD EPYC), summing to 2.2 min.", "r²SCAN single point, 6 runs: from 25 s to 2.1 min (both of those: 24 atoms, 170 k-points, cell with vacuum) on 16 vCPUs, summing to 5.5 min.", "Together these used 3.2 vCPU-hours.", "These runs were for 5 cuts of its faces together."]}}